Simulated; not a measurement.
{"formula": "YAgAu2Ga2", "space_group": "P-3m1", "property": "Bader charges", "method": {"name": "r²SCAN, with Bader's analysis of the density", "program": "our DFT code", "known_error": "In our tests on over 100 crystals, our DFT code's and VASP's mean charges of an element differed by 0.01 e in the median, and by about 0.3 e at most, in perchlorates, where our DFT code's match a calculation with all the electrons."}, "notes": ["A Bader charge is not an oxidation state: in a salt it's usually smaller, and in an alloy it also counts how the atoms share the space.", "Our own script averages the atoms' charges, and gives any maximum of the density on a bond between two like atoms of a non-metal or metalloid to those atoms.", "Electrons between the atoms, as in an electride, count as an atom's unless the density has a maximum there.", "The values leave out spin–orbit coupling."], "structure": {"cell": {"a": 4.442, "c": 6.693}, "sites": [["Y", "1a", 0, 0, 0], ["Ag", "1b", 0, 0, 0.5], ["Au", "2d", "1/3", "2/3", 0.2686], ["Ga", "2d", "1/3", "2/3", 0.7084]], "relaxed_in": "r²SCAN", "starting_structure": "a calculated one from the Alexandria database"}, "values": {"mean_charges_e": {"Y": 1.81, "Ag": -0.02, "Au": -1.19, "Ga": 0.29}, "mean_basin_volumes_Å3": {"Y": 15.5, "Ag": 17.5, "Au": 25.0, "Ga": 15.7}}, "ground_state": {"method": "r²SCAN", "program": "our DFT code", "energy_above_hull_meV_per_atom": 23, "magnetic_order": "none"}, "run_times": {"this_property": ["Our DFT code, r²SCAN single point with Bader charges (6 atoms, 972 k-points): 20 s on 4 vCPUs (AMD EPYC)."]}}